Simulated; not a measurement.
{"formula": "LaPdPt3B", "space_group": "P6/mmm", "property": "optical response and colour of a metal", "method": {"name": "r²SCAN", "program": "dft", "known_error": "In our tests on 21 metals, its reflectance near 633 nm missed the measured one by 4 percentage points in the median, but by 19 to 28 in copper, TiN and AuAl₂, and in an earlier test by 38 in VN."}, "notes": ["The spectrum is that of independent particles, without local fields or spin–orbit coupling. The free electrons' damping isn't calculated, but taken as 0.1 eV. The transitions between bands are smeared by 0.1 eV, and their lifetimes, which would smooth peaks and dips, are left out.", "A reflectance is a flat surface's at normal incidence, and the colour is that of its mirror reflection in daylight. They and ε are means over polarisations. The film is free-standing and has that mean ε, and the sunlight is AM1.5G. The sphere is far smaller than the wavelength, and a value for a range is a mean over photon energy.", "r²SCAN misplaces the f levels of La, so the transitions from or to them are unreliable.", "The lowest plasmon is taken as the first energy at which ε₁ rises through zero with an ε₂ under 2, or under 5 if that zero is sharp. The strongest peak of energy loss can lie far higher. Over 8 eV ε₁ often grazes zero, so the plasmon can be many eV wide, and another zero could have counted. Its energy hasn't been tested against measurement."], "values": {"unscreened_plasma_energy_of_free_electrons_eV": 3.89, "least_unscreened_plasma_energy_over_polarisations_eV": 2.79, "polarisation_of_plasmon_and_onset": "along c", "lowest_plasmon_eV": 20.0, "interband_onset_eV": null, "reflectance_percent": {"450 nm": 56, "550 nm": 57, "633 nm": 56, "650 nm": 56}, "permittivity_at_633_nm": {"ε1": 0.0, "ε2": 24}, "interband_ε2": {"0.5 eV": 64, "0.75 eV": 36, "1 eV": 32, "1.25 eV": 32, "1.5 eV": 29, "2 eV": 23, "3 eV": 14, "5 eV": 7.0}, "plasmonic_quality_−ε1/ε2_at_633_nm": 0.0, "colour_CIELAB": {"L*": 80, "a*": 0, "b*": 1, "C*": 1}, "sunlight_absorbed_by_an_opaque_piece_percent": 40, "daylight_through_a_10_nm_film_percent": 21, "width_of_hyperbolic_range_eV": 0.0, "absorption_of_a_small_sphere_in_water_um2_per_um3": {"400 to 700 nm": 14, "700 to 1350 nm": 4.5}, "mean_interband_ε2_from_800_to_2500_nm": 36}, "structure": {"cell": {"a": 5.494, "c": 7.666}, "sites": [["La", "1a", 0, 0, 0], ["La", "1b", 0, 0, 0.5], ["Pd", "2c", "1/3", "2/3", 0], ["Pt", "6i", 0.5, 0, 0.3004], ["B", "2d", "1/3", "2/3", 0.5]], "relaxed_in": "r²SCAN", "starting_structure": "a calculated one, made by putting other elements into a structure from the Materials Project or the Crystallography Open Database and relaxing it with the learned potential PET-OMat"}, "ground_state": {"method": "r²SCAN", "program": "dft", "energy_above_hull_meV_per_atom": 0, "magnetic_order": "none"}, "notes_on_the_results": {"notes": ["The free electrons' plasma energy is 3.89 eV (2.8 across c and 5.5 along c). The plasmon is given for light polarised along c, where the crystal conducts best. That polarisation's ε₁ first rises through zero at 4.91 eV, but with an ε₂ of 5.7 that is too damped to count as a plasmon. The lowest zero that is sharp, or has little loss, is the plasmon at 20.00 eV.", "For light polarised along c, the ε₂ of the transitions between bands is already over 1 at 0.3 eV, the lowest energy that is looked at, so no onset is given. A clear window, in which it stays under 1 just above the plasmon, is looked for only where the plasmon lies under 5 eV.", "At 633 nm, by axis, ε is 2.1 + 23i across c and −4.1 + 26i along c. Depending on the polarisation, it reflects 54% across c and 61% along c, a contrast of 6 points by the unrounded values.", "The absorption of a small sphere of it in water has no strong, clear peak between 0.5 and 5 eV, but rises to 62 μm² per μm³ by 5 eV. The sphere's plasmon needs ε₁ near −3.5 and a small ε₂.", "From 0.58 eV to 2.69 eV, ε₁ is negative for one polarisation and positive for another, and that is the widest of several such stretches. But to count as hyperbolic it has to be larger in size than ε₂ in both, and no such range is 0.05 eV wide. Within that stretch it comes nearest at 1.00 eV, where ε is 11 + 34i across c and −17 + 31i along c."]}, "run_times": {"this_property": ["r²SCAN single point with independent-particle optics (12 atoms, 384 k-points, 213 bands, k·p interpolation between the k-points): 2.8 min on 4 vCPUs (AMD EPYC)."]}}